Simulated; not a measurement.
{"formula": "C12H24Ca2CoN6O24", "space_group": "P-1", "property": "effective masses", "method": {"name": "r²SCAN+U+rVV10 without spin–orbit coupling or phonons, as the bare bands' conductivity masses, averaged over each edge's carriers at 300 K", "program": "The DFT code and BoltzTraP2 26.3.1"}, "notes": ["A carrier's mass is the harmonic mean over directions.", "The distance to the next band is the least at one k-point, among the states within 0.1 eV of the edge.", "A density-of-states mass is that of one band with both spins which would hold as many carriers.", "The moments are held in their order, which a real crystal may have lost at 300 K. Another order, even of nearly the same energy, can halve or double a heavy mass.", "Values are capped at 50 mₑ. A heavier mass is only rough, and the interpolation's noise can make it far too light.", "These masses can depend strongly on the U, and with the same U two codes differed by a quarter in one of our tests. Real carriers in such a crystal may hop as small polarons, which are left out.", "Coordinates of k are in the reciprocal axes of the conventional cell.", "The remaining notes are on the crystal's structure and ground state.", "In our tests on oxides, the gap in r²SCAN with a U missed measured ones by 0.5 eV on average, and was about as often too wide as too narrow.", "r²SCAN+U+rVV10 can choose the wrong magnetic order, or give one to a crystal that really has none."], "caution": "Some of these results are doubtful; see the notes after them.", "values": {"electron_mass_mₑ": 49, "electron_masses_by_direction_mₑ": {"at 8° from a": 20, "at 12° from the normal to the ac plane": "over 50", "normal to the ab plane": "over 50"}, "electron_density_of_states_mass_mₑ": 10, "effective_density_of_conduction_states_at_300_K_per_cm3": 8.3e+20, "conduction_bottom_at": "zone-boundary point k = (0, 0.5, 0.5)", "distance_to_the_next_conduction_band_of_its_spin_eV": 0.07, "distance_to_the_conduction_bottom_of_the_other_spin_eV": 0.02, "hole_mass_mₑ": "over 50", "hole_masses_by_direction_mₑ": {"at 2° from a": 22, "at 4° from [01−1]": "over 50", "at 26° from b": "over 50"}, "hole_density_of_states_mass_mₑ": 8.8, "effective_density_of_valence_states_at_300_K_per_cm3": 6.5e+20, "valence_top_at": "zone-boundary point k = (0, 0.5, 0)", "distance_to_the_next_valence_band_of_its_spin_eV": 0.33, "distance_to_the_valence_top_of_the_other_spin_eV": 0.35}, "structure": {"cell": {"a": 6.494, "b": 7.736, "c": 13.514, "alpha": 79.8, "beta": 84.63, "gamma": 76.86}, "sites": [["Ca", "2i", 0.1427, 0.3394, 0.4061], ["Co", "1a", 0, 0, 0], ["C", "2i", 0.0298, 0.9412, 0.2139], ["C", "2i", 0.1574, 0.1329, 0.802], ["C", "2i", 0.2208, 0.2438, 0.6156], ["C", "2i", 0.2684, 0.2221, 0.7244], ["C", "2i", 0.364, 0.1908, 0.916], ["C", "2i", 0.47, 0.2847, 0.8378], ["O", "2i", -0.0023, 0.4723, 0.1108], ["O", "2i", 0.0581, 0.6633, 0.7365], ["O", "2i", 0.0862, 0.9196, 0.3025], ["O", "2i", 0.1048, 0.3902, 0.5788], ["O", "2i", 0.1172, 0.0167, 0.1365], ["O", "2i", 0.1501, 0.8069, 0.5153], ["O", "2i", 0.1743, 0.502, 0.2337], ["O", "2i", 0.2032, 0.7481, 1.0036], ["O", "2i", 0.3082, 0.1231, 0.5644], ["O", "2i", 0.3627, 0.1037, 0.3308], ["O", "2i", 0.3951, 0.7188, 0.8255], ["O", "2i", 0.4555, 0.4395, 0.4052], ["N", "2i", 0.0386, 0.438, 0.2004], ["N", "2i", 0.2077, 0.1185, 0.8974], ["N", "2i", 0.4211, 0.3009, 0.7427], ["H", "2i", 0.1416, 0.6441, 0.0293], ["H", "2i", 0.1408, 0.8361, 0.4425], ["H", "2i", 0.1892, 0.9087, 0.536], ["H", "2i", 0.2743, 0.0268, 0.3113], ["H", "2i", 0.2766, 0.7308, 0.9373], ["H", "2i", 0.2853, 0.7006, 0.7864], ["H", "2i", 0.4008, 0.1787, 0.9939], ["H", "2i", 0.4187, 0.6166, 0.5581], ["H", "2i", 0.408, 0.65, 0.1478], ["H", "2i", 0.4902, 0.7772, 0.778], ["H", "2i", 0.4757, 0.0246, 0.3712], ["H", "2i", 0.4958, 0.5328, 0.3515]], "relaxed_in": "r²SCAN+U+rVV10 (U = 2.3 eV on Co)", "starting_structure": "a measured one from the Crystallography Open Database"}, "ground_state": {"method": "r²SCAN+U+rVV10", "program": "dft", "energy_above_hull_meV_per_atom": 239, "magnetic_order": "ferromagnetic", "kind_of_order_is_decided_in_this_method": false}, "notes_on_the_results": {"notes": ["The conduction band comes within 0.02 eV of its bottom at the zone-boundary point k = (0, 0.5, 0) too.", "Electrons, whose edge lies at the zone-boundary point k = (0, 0.5, 0.5): 20.2 mₑ at 8° from a, 84 at 12° from the normal to the ac plane and 2400 normal to the ab plane, with a harmonic mean of 48.6. Their band comes within 0.02 eV of that edge at the zone-boundary point k = (0, 0.5, 0), where the gap counts as direct. Their density-of-states mass, that of one band with both spins which would hold as many carriers as all their valleys do, is 10.3 mₑ. At the edge's own wavevector, the next band of its spin lies 0.12 eV higher. Among the states within 0.1 eV of the edge, that vertical distance falls to about 0.07 eV. The other spin's edge lies about 0.02 eV higher.", "Holes, whose edge lies at the zone-boundary point k = (0, 0.5, 0): 22.2 mₑ at 2° from a, 130 at 4° from [01−1] and 1500 at 26° from b, with a harmonic mean of 56. Their density-of-states mass, that of one band with both spins which would hold as many carriers as all their valleys do, is 8.77 mₑ. At the edge's own wavevector, the next band of its spin lies 0.35 eV lower. Among the states within 0.1 eV of the edge, that vertical distance falls to about 0.33 eV. The other spin's edge lies about 0.35 eV lower.", "The remaining notes are on the crystal's structure and ground state.", "Its volume ends 7% smaller than in the measured structure from which it began. The calculation leaves out thermal and zero-point expansion.", "The magnetic order is undecided, since the lowest states are too close to rank with confidence."], "on_the_method": {"known_error": "We have no test on magnets or on bands as narrow as its electrons' and holes', whose masses depend strongly on the functional and the U, and whose real carriers often hop as small polarons."}}, "run_times": {"this_property": ["r²SCAN+U+rVV10 single point with band energies, 5 runs (69 atoms, 80 k-points, spin-polarised): from 65 s (bands at 1 k-point) to 3.6 min (bands at 320 k-points) on 16 vCPUs (AMD EPYC), summing to 12 min.", "BoltzTraP2, band interpolation and Boltzmann transport (69 atoms, 8 bands, 51 irreducible k-points): 3 s on 4 vCPUs (AMD EPYC).", "Together these used 3.1 vCPU-hours."]}}